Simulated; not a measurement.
{"formula": "Ca4PdO6", "space_group": "R-3c", "property": "surface energy and band edges", "of": {"face": "(1 0 -1 1)", "terminations": ["O, with 2 Ca at 0.30 Å beneath it as cut", "Ca, with O at 0.29 Å beneath it as cut"]}, "method": {"name": "r²SCAN on a slab, with HSE06 for the band edges that are marked so", "program": "dft", "known_error": "In our tests on ten faces, ionisation energies were on average 0.4 eV off in HSE06 and 0.8 in r²SCAN, and up to 1.1 and 1.7 too low (MgO), and seven faces' affinities 0.3 and 0.4 eV off on average, and up to 0.9 and 1.2; the surface energy is untested."}, "notes": ["The band edges are the crystal's own, and leave out the face's states in the gap, which either side may hold.", "The cut breaks 28.2 Ca–O (2.32 to 2.69 Å) and 2.3 Pd–O (2.02 Å) bonds per nm², for the two new faces together.", "The slab's two sides differ, so its energy and stress are their means, and any pair of numbers is in the order of the terminations.", "The slab is bare and stoichiometric. A learned potential (PET-OMat) chose its cut and starting positions, from which r²SCAN relaxed it, with its middle held. A reconstruction may have been missed.", "The remaining notes are on the crystal's structure and ground state.", "In our tests on compounds of Rh, Ir, Pd, Pt or Au with oxygen or a halogen, the gap in r²SCAN was typically 30 to 50% narrower than HSE06's, which may itself be too wide."], "structure": {"cell": {"a": 9.28, "c": 11.182}, "sites": [["Ca", "6a", 0, 0, 0.25], ["Ca", "18e", 0.3662, 0, 0.25], ["Pd", "6b", 0, 0, 0], ["O", "36f", 0.0331, 0.1917, 0.3957]], "relaxed_in": "r²SCAN", "starting_structure": "a calculated one from the Materials Project", "slab": {"atoms": 66, "thickness_A": 19.6, "surface_cell": {"a": 6.53, "b": 6.53, "gamma": 90.6}}}, "values": {"mean_surface_energy_J_per_m2": 1.31, "ionisation_energy_eV": [4.07, 4.74], "electron_affinity_eV": [1.82, 2.49], "ionisation_energy_hse06_eV": [4.91, 5.58], "electron_affinity_hse06_eV": [1.31, 1.98], "filled_surface_states_above_valence_top_eV": 0.42, "empty_surface_states_below_conduction_bottom_eV": 0.83, "mean_tensile_surface_stress_averaged_over_directions_N_per_m": 0.7, "outer_atoms_move_out_from_slab_middle_A": [{"O": -0.06}, {"Ca": -0.33}]}, "ground_state": {"method": "r²SCAN", "program": "dft", "energy_above_hull_meV_per_atom": 0, "magnetic_order": "none"}, "run_times": {"this_property": ["The learned potential PET-OMat, first guess at the structure, which DFT may not use (22 atoms): 6 s on 4 vCPUs (AMD EPYC).", "The learned potential PET-OMat, screening and relaxations of candidate slabs, 3 runs (at most 128 atoms): from 1.8 min (1 face) to 7.0 min (12 faces) on 16 vCPUs (AMD EPYC), summing to 12 min.", "r²SCAN relaxation in a fixed cell, 8 runs (cell with vacuum): from 26 s (66 atoms, 6 k-points, 5 steps) to 71 s (110 atoms, 6 k-points, 6 steps) on 16 vCPUs (AMD EPYC), summing to 5.9 min.", "r²SCAN single point, 16 runs: from 15 s (66 atoms, 4 k-points, cell with vacuum) to 5.3 min (110 atoms, 54 k-points, cell with vacuum) on 16 vCPUs (AMD EPYC), summing to 18 min.", "r²SCAN single point, 4 runs: from 12 s (22 atoms, 4×4×4 k-mesh) to 30 s (44 atoms, 4 k-points, cell with vacuum) on 4 vCPUs (AMD EPYC), summing to 81 s.", "r²SCAN single point with band energies, 4 runs (cell with vacuum): from 95 s to 3.0 min (both of those: 110 atoms, 12 k-points, bands at 17 k-points) on 16 vCPUs (AMD EPYC), summing to 9.0 min.", "r²SCAN single point with band energies (22 atoms, 32 k-points, bands at 1 k-point): 10 s on 4 vCPUs (AMD EPYC).", "HSE06 single point with band energies (22 atoms, 32 k-points, bands at 3 k-points): 28 s on 16 vCPUs (AMD EPYC).", "HSE06 single point, 4 runs (4 k-points, cell with vacuum): from 40 s (44 atoms) to 1.9 min (66 atoms) on 16 vCPUs (AMD EPYC), summing to 5.0 min.", "Together these used 13 vCPU-hours.", "These runs were for 5 cuts of its faces together."]}}